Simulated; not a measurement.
{"formula": "BiCrBr6", "space_group": "C2", "property": "effective masses", "method": {"name": "r²SCAN+U+rVV10 without spin–orbit coupling or phonons, as the bare bands' conductivity masses, averaged over each edge's carriers at 300 K", "program": "The DFT code and BoltzTraP2 26.3.1", "known_error": "We have no test on magnets, whose masses depend strongly on the functional and the U."}, "notes": ["The layers lie in the ab plane.", "A carrier's mass is the harmonic mean over directions.", "The distance to the next band is the least at one k-point, among the states within 0.1 eV of the edge.", "A density-of-states mass is that of one band with both spins which would hold as many carriers.", "Spin–orbit coupling on its heavy atoms can change the masses markedly.", "The moments are held in their order, which a real crystal may have lost at 300 K. Another order, even of nearly the same energy, can halve or double a heavy mass.", "These masses can depend strongly on the U, and with the same U two codes differed by a quarter in one of our tests. Real carriers in such a crystal may hop as small polarons, which are left out.", "Coordinates of k are in the reciprocal axes of the conventional cell.", "The remaining notes are on the crystal's structure and ground state.", "In our tests on five chlorides and bromides, the gap in r²SCAN with a U was up to 1.5 eV too narrow.", "r²SCAN+U+rVV10 can choose the wrong magnetic order, or give one to a crystal that really has none."], "caution": "The crystal's structure or ground state is in some doubt; see the notes after the results.", "values": {"electron_mass_mₑ": 2.3, "electron_masses_by_direction_mₑ": {"at 8° from [101]": 1.1, "along b": 3.5, "at 6° from [10−1]": 7.4}, "electron_mass_within_layers_mₑ": 3.4, "electron_density_of_states_mass_mₑ": 1.8, "effective_density_of_conduction_states_at_300_K_per_cm3": 6e+19, "conduction_bottom_at": "zone-boundary point k = (0, 1, 0.5)", "distance_to_the_next_conduction_band_of_its_spin_eV": 0.14, "distance_to_the_conduction_bottom_of_the_other_spin_eV": 1.47, "hole_mass_mₑ": 2.9, "hole_masses_by_direction_mₑ": {"at 10° from [101]": 1.5, "along b": 3.9, "at 12° from [10−1]": 9.2}, "hole_mass_within_layers_mₑ": 3.0, "hole_density_of_states_mass_mₑ": 3.2, "effective_density_of_valence_states_at_300_K_per_cm3": 1.5e+20, "valence_top_at": "near k = (0.13, 0.04, 0.32)", "distance_to_the_next_valence_band_of_its_spin_eV": 0.4, "distance_to_the_valence_top_of_the_other_spin_eV": 0.18}, "structure": {"cell": {"a": 6.803, "b": 11.823, "c": 6.595, "beta": 109.9}, "sites": [["Bi", "2a", 0, 0, 0], ["Cr", "2a", 0, 0.3323, 0], ["Br", "4c", 0.2222, 0.3289, 0.7623], ["Br", "4c", 0.2317, 0.1852, 0.2481], ["Br", "4c", 0.2248, 0.4828, 0.245]], "relaxed_in": "r²SCAN+U+rVV10 (U = 1 eV on Cr)", "starting_structure": "a calculated one from the Open Quantum Materials Database"}, "ground_state": {"method": "r²SCAN+U+rVV10", "program": "dft", "energy_above_hull_meV_per_atom": 20, "magnetic_order": "ferromagnetic", "kind_of_order_is_decided_in_this_method": false}, "notes_on_the_results": {"notes": ["The remaining notes are on the crystal's structure and ground state.", "The magnetic order is undecided, since the lowest states are too close to rank with confidence.", "The gap depends on the order: in r²SCAN+U+rVV10 and on the same k-points, another state, with opposed spins and no net moment, has a gap that is 0.23 eV wider."]}, "run_times": {"this_property": ["r²SCAN+U+rVV10 single point with band energies, 6 runs (8 atoms, 192 k-points, spin-polarised): from 9 s (bands at 1 k-point) to 57 s (bands at 320 k-points) on 16 vCPUs, summing to 3.1 min.", "BoltzTraP2, band interpolation and Boltzmann transport (8 atoms, 6 bands, 366 irreducible k-points): 7 s on 4 vCPUs (Intel Xeon).", "Together these used 51 vCPU-minutes."]}}